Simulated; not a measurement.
{"formula": "CaMnCoP2", "space_group": "I-4m2", "property": "orbital make-up of the electronic states", "method": {"name": "r²SCAN, with Löwdin's projections of the states", "program": "our DFT code", "known_error": "In our tests on 61 crystals, our DFT code and VASP agreed within 0.05 eV on a centre and 1 point on a share nine times in ten, but another choice of orbitals often changes a share by 10 to 60% of itself, and typically moves a centre by 0.1 eV, or by 0.3 for an early metal's d and 0.7 for a metal's p."}, "notes": ["Our DFT code projects the states on free atoms' orbitals, made orthogonal by Löwdin's method, and our own script averages over energy, so counts and shares are approximate.", "A shell's centre is the mean energy of the middle 80% of its filled states, over all its element's atoms, and its marks are the means around their 10% and 90% points. Its count includes its share of the bonds, so a formally empty shell has one too.", "Energies are from the Fermi level, and states are counted down to −12 eV, or −17 for P 3p. A shell may have gaps between its marks, so its centre is a mean and needn't be a level. Weight in a distant band can pull a mark far out, and the centre too.", "Densities of states are of both spins, and are converged to about 5%, except beside narrow peaks and in dips. Those at the Fermi level are averaged over about 0.1 eV, so beside a steep edge they take in its tail.", "The rest of the states lies in shells that aren't named, such as most elements' outer s, or in no orbital, as between the atoms. Most metals' empty p shells aren't projected on, so their neighbours' counts and shares take in part of that weight.", "The empty d shell of Ca is projected on for the shares, and not for the counts.", "The d shell of Ca is wide enough to take in part of the neighbours' states, so its weight at the Fermi level can be too high.", "The remaining notes are on the crystal's structure and ground state.", "r²SCAN puts the magnetic metals Cr, Fe and Co too low in energy beside many of their compounds, so one that has been made can seem unstable, most of all where that element is among its competing phases.", "r²SCAN can give a metal moments that are too large, or that the real one lacks, and can choose the wrong order."], "values": {"filled_shells": {"Mn 3d": {"electrons_per_atom": 5.8, "centre_eV": -3.24, "lower_mark_eV": -5.4, "upper_mark_eV": -1.2}, "Co 3d": {"electrons_per_atom": 7.9, "centre_eV": -2.47, "lower_mark_eV": -4.7, "upper_mark_eV": -0.9}, "P 3p": {"electrons_per_atom": 4.1, "centre_eV": -4.37, "lower_mark_eV": -6.2, "upper_mark_eV": -1.5}}, "states_at_the_fermi_level_per_eV_per_atom": 0.32, "mean_states_per_eV_per_atom_in_ranges_from_the_fermi_level": {"−1.5 to 0 eV": 0.57, "−0.3 to 0 eV": 0.27, "0 to 0.3 eV": 0.51, "0 to 1.5 eV": 0.75}, "shares_at_the_fermi_level_percent": {"Mn 3d": 31, "Co 3d": 28, "P 3p": 18, "Ca 3d": 11, "the rest": 12}, "states_at_the_fermi_level_per_eV_per_atom_of_its_element": {"Ca 3d": 0.18, "Mn 3d": 0.49, "Co 3d": 0.44, "P 3p": 0.14}}, "structure": {"cell": {"a": 3.782, "c": 11.282}, "sites": [["Ca", "2a", 0, 0, 0], ["Mn", "2c", 0, 0.5, 0.25], ["Co", "2d", 0, 0.5, 0.75], ["P", "4e", 0, 0, 0.362]], "relaxed_in": "r²SCAN", "starting_structure": "a calculated one from the Open Quantum Materials Database"}, "ground_state": {"method": "r²SCAN", "program": "our DFT code", "energy_above_hull_meV_per_atom": 99, "magnetic_order": "ferrimagnetic"}, "notes_on_the_results": {"notes": ["Within 1.5 eV of the Fermi level the density of states, per eV and atom and averaged over about 0.1 eV, is highest (1.16) at +0.50 eV. It stays above half of that from +0.18 to +1.38 eV. Within 1.5 eV of the Fermi level it is lowest (0.26) at −0.15 eV."]}, "run_times": {"this_property": ["Our DFT code, r²SCAN single point with density of states, 2 runs (5 atoms, 10×10×10 k-mesh, 18×18×18 k-mesh for the density of states, spin-polarised): 40 to 47 s each on 16 vCPUs (AMD EPYC).", "Of these, the runs added for the analysis of the shells (methods run: r²SCAN) used 13 vCPU-minutes.", "Of these, the runs added for the analysis of the Fermi level (methods run: r²SCAN) used 11 vCPU-minutes.", "A calculation may also rest on runs that weren't added for it."]}}